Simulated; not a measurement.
{"formula": "HoPdAs", "space_group": "Pnma", "property": "surface energy and work function", "of": {"face": "(0 0 1)", "termination": "Pd, with As at 0.45 Å beneath it as cut"}, "method": {"name": "r²SCAN on a slab", "program": "our DFT code", "known_error": "In our r²SCAN tests, work functions were 0.2 eV too low on average and up to 0.7 (37 faces of 16 crystals), and five elements' mean surface energies within 21% of measurement; compounds' are untested."}, "notes": ["The surface stress is rough: in our test on one face of a metal, it went from 0.8 to 1.9 N/m with the mesh and the thickness.", "The slab is bare and stoichiometric. A learned potential (PET-OMat) chose its cut and starting positions, from which r²SCAN relaxed it. A reconstruction may have been missed, and no other thickness was tried.", "The remaining notes are on the crystal's structure and ground state.", "Ho is calculated as trivalent, with its 4f electrons held in the core, so their moment and levels are left out. Its PAW file is pslibrary's, regenerated with an added f projector that was set by agreement with VASP."], "caution": "The crystal's structure or ground state is in some doubt; see the notes after the results.", "values": {"surface_energy_J_per_m2": 1.32, "work_function_eV": 3.92, "tensile_surface_stress_averaged_over_directions_N_per_m": 1.1, "outer_atoms_move_out_from_slab_middle_A": {"Pd": -0.27}}, "structure": {"cell": {"a": 7.023, "b": 4.091, "c": 7.889}, "sites": [["Ho", "4c", 0.0325, 0.25, 0.1928], ["Pd", "4c", 0.1417, 0.25, 0.5632], ["As", "4c", 0.2456, 0.25, 0.8799]], "relaxed_in": "r²SCAN", "starting_structure": "a calculated one from the Materials Project", "slab": {"atoms": 24, "thickness_A": 15.8, "surface_cell": {"a": 4.09, "b": 7.02, "gamma": 90.0}}}, "ground_state": {"method": "r²SCAN", "program": "our DFT code", "energy_above_hull_meV_per_atom": 0, "magnetic_order_without_4f_moments": "none"}, "notes_on_the_results": {"notes": ["The cut breaks 13.9 Ho–Pd (3.02 to 3.41 Å), 13.9 Pd–As (2.63 Å), 7.0 Ho–As (2.89 Å), 7.0 Ho–Ho (3.69 Å) and 7.0 Pd–Pd (3.02 Å) bonds per nm², for the two new faces together.", "The remaining notes are on the crystal's structure and ground state.", "Learned potentials relaxed some other structures of this formula and put them higher, and DFT didn't calculate them, so one may still be lower.", "The ground state's bands, in r²SCAN, touch or overlap only slightly, and that functional can close a real gap."]}, "run_times": {"this_property": ["The learned potential PET-OMat, first guess at the structure, which DFT may not use (12 atoms): 14 s on 4 vCPUs (Intel Xeon).", "The learned potential PET-OMat, screening and relaxations of candidate slabs, 3 runs (at most 112 atoms): from 47 s (1 face) to 2.7 min (13 faces) on 16 vCPUs (AMD EPYC), summing to 4.4 min.", "Our DFT code, r²SCAN relaxation in a fixed cell (48 atoms, 20 k-points, cell with vacuum, 6 steps): 3.0 min on 16 vCPUs (AMD EPYC).", "Our DFT code, r²SCAN single point (48 atoms, 42 k-points, cell with vacuum): 5 s on one H100 GPU.", "Our DFT code, r²SCAN single point (12 atoms, 1,050 k-points): 96 s on 4 vCPUs (Intel Xeon 6975P-C).", "Our DFT code, r²SCAN single point with band energies (48 atoms, 42 k-points, bands at 14 k-points, cell with vacuum): 2.2 min on 16 vCPUs (Intel Xeon).", "Our DFT code, r²SCAN relaxation in a fixed cell, 2 runs (24 atoms, cell with vacuum): 77 s (54 k-points, 4 steps) and 77 s (45 k-points, 5 steps) on 16 vCPUs (Intel Xeon).", "Our DFT code, r²SCAN single point, 4 runs: from 17 s (12 atoms, 1,008 k-points) to 97 s (24 atoms, 98 k-points, cell with vacuum) on 16 vCPUs, summing to 2.9 min.", "Together these used 4.1 vCPU-hours and 5 s of an H100.", "These runs were for 3 cuts of its faces together."]}}